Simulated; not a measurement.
{"formula": "KY(CN2)2", "space_group": "Pbcn", "property": "electric field gradients and quadrupole couplings", "method": {"name": "r²SCAN", "program": "dft", "known_error": "In our tests on 74 crystals, 83 quadrupole couplings of various elements lay typically 10% from the measured ones, and within 25% four times in five, though small ones can be far off."}, "notes": ["The gradients are for atoms at rest. Vzz is the tensor's principal value of largest size. A coupling is the size of eQVzz/h, for the isotope's tabulated quadrupole moment Q (Stone, IAEA, INDC(NDS)-0833, 2021). A site's number counts its element's sites in the structure's order.", "The remaining notes are on the crystal's structure and ground state.", "The gap in r²SCAN is typically 20 to 30% too narrow, by our tests."], "caution": "Some of these results are doubtful; see the notes after them.", "structure": {"cell": {"a": 9.816, "b": 8.108, "c": 6.503}, "sites": [["K", "4c", 0, 0.1172, 0.25], ["Y", "4c", 0, 0.6151, 0.25], ["C", "8d", 0.2415, 0.366, 0.0968], ["N", "8d", 0.1229, 0.4099, 0.0623], ["N", "8d", 0.1421, 0.1762, 0.6305]], "relaxed_in": "r²SCAN", "starting_structure": "a guess, made by putting other elements into another crystal's structure, and relaxing or resizing it with learned potentials"}, "values": {"sites": {"K": {"Vzz_1e21_V_per_m2": 1.96, "asymmetry": 0.91, "isotope": "39K", "quadrupole_coupling_size_MHz": 2.86, "highest_NQR_line_MHz": 1.62}, "Y": {"Vzz_1e21_V_per_m2": 2.53, "asymmetry": 0.2}, "C": {"Vzz_1e21_V_per_m2": -4.06, "asymmetry": 0.04}, "N1": {"Vzz_1e21_V_per_m2": 2.21, "asymmetry": 0.34, "Vzz_axis": "towards a neighbouring C", "isotope": "14N", "quadrupole_coupling_size_MHz": 1.09, "highest_NQR_line_MHz": 0.912}, "N2": {"Vzz_1e21_V_per_m2": 0.51, "asymmetry": 0.45, "Vzz_axis": "towards a neighbouring C", "isotope": "14N", "quadrupole_coupling_size_MHz": 0.251, "highest_NQR_line_MHz": 0.216}}}, "ground_state": {"method": "r²SCAN", "program": "dft", "energy_above_hull_meV_per_atom": 0, "magnetic_order": "none"}, "notes_on_the_results": {"notes": ["By Löwdin's projections, N1's p orbital along the axis of Vzz holds 1.33 electrons, and the two across it 1.45 each on average; N2's p orbital along the axis of Vzz holds 1.37 electrons, and the two across it 1.40 each on average. These counts move charge from anions to cations, so they compare only between sites with like neighbours, and to about 0.03 electron. In our tests an imbalance of under 0.2 electron followed the gradient poorly.", "Where the asymmetry is near 1, Vzz's sign and axis say little."]}, "run_times": {"this_property": ["r²SCAN single point with electric field gradients (32 atoms, 72 k-points): 12 s on 16 vCPUs (Intel Xeon).", "r²SCAN single point (32 atoms, 72 k-points): 20 s on 16 vCPUs (Intel Xeon).", "Together these used 8.5 vCPU-minutes."]}}